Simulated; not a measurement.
{"formula": "Sc4SiSe3", "space_group": "I4/mmm", "property": "surface energy and work function", "of": {"face": "(1 0 0)", "termination": "Sc4SiSe3, with Sc4SiSe3 at 2.73 Å beneath it as cut"}, "method": {"name": "r²SCAN on a slab", "program": "dft", "known_error": "In our r²SCAN tests, work functions were 0.2 eV too low on average and up to 0.7 (37 faces of 16 crystals), and five elements' mean surface energies within 21% of measurement; compounds' are untested."}, "notes": ["The surface stress is rough: in our test on one face of a metal, it went from 0.8 to 1.9 N/m with the mesh and the thickness.", "The cut breaks 10.0 Sc–Se (2.72 to 2.73 Å) and 3.3 Sc–Si (2.72 Å) bonds per nm², for the two new faces together.", "The slab is bare and stoichiometric. A learned potential (PET-OMat) chose its cut and starting positions, from which r²SCAN relaxed it. A reconstruction may have been missed, and no other thickness was tried."], "values": {"surface_energy_J_per_m2": 0.62, "work_function_eV": 3.26, "tensile_surface_stress_averaged_over_directions_N_per_m": 1.6, "outer_atoms_move_out_from_slab_middle_A": {"Sc": {"least": -0.27, "greatest": -0.14}, "Si": 0.13, "Se": 0.14}}, "structure": {"cell": {"a": 5.449, "c": 11.011}, "sites": [["Sc", "4c", 0, 0.5, 0], ["Sc", "4e", 0, 0, 0.2375], ["Si", "2a", 0, 0, 0], ["Se", "2b", 0, 0, 0.5], ["Se", "4d", 0, 0.5, 0.25]], "relaxed_in": "r²SCAN", "starting_structure": "a calculated one from the Alexandria database", "slab": {"atoms": 32, "thickness_A": 10.9, "surface_cell": {"a": 5.45, "b": 11.01, "gamma": 90.0}}}, "ground_state": {"method": "r²SCAN", "program": "dft", "energy_above_hull_meV_per_atom": 3, "magnetic_order": "none"}, "run_times": {"this_property": ["The learned potential PET-OMat, first guess at the structure, which DFT may not use (8 atoms): 14 s on 4 vCPUs (AMD EPYC).", "The learned potential PET-OMat, screening and relaxations of candidate slabs, 3 runs (at most 112 atoms): from 40 s (1 face) to 98 s (12 faces) on 16 vCPUs, summing to 3.1 min.", "r²SCAN relaxation in a fixed cell, 4 runs (cell with vacuum): from 19 s (24 atoms, 49 k-points, 5 steps) to 57 s (48 atoms, 21 k-points, 4 steps) on 16 vCPUs (AMD EPYC), summing to 2.5 min.", "r²SCAN single point, 6 runs: from 23 s (32 atoms, 50 k-points, cell with vacuum) to 82 s (48 atoms, 50 k-points, cell with vacuum) on 16 vCPUs (AMD EPYC), summing to 4.3 min.", "r²SCAN single point, 2 runs (8 atoms): 52 s (1,200 k-points) and 55 s (1,400 k-points) on 4 vCPUs (AMD EPYC).", "Together these used 2.8 vCPU-hours.", "These runs were for 4 cuts of its faces together."]}}